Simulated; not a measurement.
{"film": "MoSi2", "face": "tetragonal MoSi₂(112)", "precursor": "MoO2Cl2", "co_reactants": ["SiH2I2"], "about": "A calculated cycle of thermal atomic layer deposition (ALD), in growth on one face of the film itself, so it says nothing of nucleation on another material. Its values are calculated, and use a measurement only where they say so. The precursor and the process may never have been tried, and volatility wasn't calculated. * marks an adsorbed species, (g) a gas and (s) a solid. Formulas show which atoms are joined, and no multiple bonds.", "caveat": "In rev-vdW-DF2's tests of this slab with Cl, CO and an adatom, a finer k-mesh than the energies' moved an energy of adsorption by up to 0.02 eV (1.8%), a wider cell (where the site was the same) by 0.03 eV (2.3%), and more held layers by 0.09 eV (7.4%), where the percentages are of those energies' mean size. Its outer atoms shift off their symmetric places, in patterns that lie within 0.02 eV a cell of one another. The film is taken to be this form of the crystal, though it may grow in another, or be amorphous.", "series": ["Thermal ALD on tetragonal MoSi₂(112) with SiH2I2, in which the metal's precursor changes", "Thermal ALD on tetragonal MoSi₂(112) from MoO2Cl2, in which the co-reactant changes", "Thermal ALD from MoO2Cl2 and SiH2I2, in which the film or its face changes"], "conditions": "MoO2Cl2 at 10 Pa for 2 s, then SiH2I2 at 100 Pa for 10 s, each followed by 5 s in vacuum.", "method": {"slab": "The slab was cut from the crystal at rev-vdW-DF2's lattice (a = 3.215, c = 7.867 Å), and is 8.3 Å thick, with its lowest 57% of atoms held and Si outermost. In rev-vdW-DF2 it had the lowest surface energy of 19 endings of 9 low-index faces that aren't polar, each in its smallest cell, at chemical potentials midway between those of the film's equilibria with its two neighbouring solids.", "dft": "Plane-wave PAW DFT in our DFT code. Each adsorbed fragment and each step was calculated alone on a slab about 11 to 14 Å wide. Learned potentials proposed poses and paths, and rev-vdW-DF2 gave the structures and the adsorbates' harmonic vibrations. r²SCAN+rVV10, optB88-vdW and RPBE are single points on those. optB88-vdW is close kin to rev-vdW-DF2, so their agreement shows little. RPBE has no dispersion, and can leave a molecule unbound on those structures, which acts as a false barrier to its landing, so its kinetics means little for bulky precursors.", "network": "The steps were listed by rule: the loss of each ligand, the scissions of small fragments, chosen transfers of H and of ligands, and the ways to volatile products. A step outside that list may be faster. A metal complex or silane that any of our cycles doses is taken only in the pose in which it lands, even where a step makes it on the face. Some have a form that is lower by 0.2 to about 2 eV, so such a step can be far too slow.", "rates": "Harmonic transition-state theory, on the adsorbates' own modes less a saddle's lowest, with those under 50 cm⁻¹ raised to that, and ideal gases with their full entropy. There's no tunnelling, and equivalent paths count once. Diffusion and a molecule's landing in its adsorbed state are assumed to have no barrier. An atom joins or leaves a solid, with no barrier, as a bare adatom. On a flat face a lone one usually lies well above the solid, so the last ligand may leave more easily at a real step or island. A metal atom can also do so with one of the face's O, as at a kink, and in a further run with one halogen. Either can give etching, which may or may not be real. Where DFT's layers of a compound film's own elements, or of Al or Zn, gather into islands, atoms also pass straight between those and the solids, which can speed etching as well as growth, though a step's values are a lone adatom's. Other atoms first have to leave theirs.", "simulation": "Our own mean-field rate equations, with 15 sites a nm² and nothing fitted to measurements, ran from the clean face for up to 100 cycles. Residues can go on building up for thousands, so even a growth that isn't marked as still changing may later fall, or stop. By-products never return, one with a metal, Si or B but no C or H leaves no faster than its vapour pressure in that functional allows (where it isn't also a reactant, and the calculated solids and 100 Pa of O2 can make it up; RPBE's is often many powers of ten above the others', and can give false etching), and the face keeps its structure. In a cycle, residues stay on top and block the face, and a solid that their chemical potentials favour is only noted. The precursor was also run by itself, on the steps that all its cycles on this face share, and once more with its metal's carbides, nitrides, oxides and phosphides free to grow and one atomic layer of the film within reach. Any carbon of its own can also become graphite, with no barrier, in a third such run, and in no other. In those three its own O, and its N except on a nitride, are crowded as its other fragments are. No other solid has a surface of its own, so the model can miss the growth of an oxide that ends a real window. The cycles ended sooner only where they repeated exactly, or were very slow to integrate. Any others are marked as still changing if their deposit varied by over 5% plus 0.005 atoms a nm² in the last 30, unless they swing. A swing's mean can depend on the time steps. The metal and each calculated compound of the film's two elements can grow, with no barrier to nucleation or to mixing, though a bare metal atom reaches a compound only through its pure solid, and one atomic layer of the earlier film can react in each cycle, or in the whole of a reactant's run by itself. Many windows rest on that depth. Si or B that nothing takes up stays adsorbed, so its dose limits itself by assumption. Bare foreign adatoms that are under 1e-20 a site name no solid, unless the face also holds islands of them, or bare carbon chains. A gas whose solids weren't calculated is assumed to have another halide's vapour pressure: MoOI4 takes MoOBr4's. In rev-vdW-DF2 at 300 °C, 37 pairs of one metal's like chlorides, bromides and iodides, of which at least one was under 100 Pa, differed by a mean 0.8 powers of ten (6% of the free energy of vaporisation), and Mo's and Rh's fluorides by up to 4.", "crowding": "A fragment's binding weakens as in DFT's layers of it, or of one with the same two or more atoms other than H, and steeply beyond the densest, which a small cell can make too sharp for a large ligand. Any other, and NH3, is raised by the layer's spreading pressure times its van der Waals footprint, and if it's volatile by at most its binding. Any attraction in DFT's layers is left out, unless single atoms gather into islands. A gas with a calculated vapour pressure counts as volatile above 1e-4 Pa, a sharp switch that can itself start or stop the growth. Only this cycle's own layers lend their curves, so another cycle on this face may crowd the same fragment differently. A molecule that may lie on top of the layer takes almost no room, so one that evaporates slowly can pile up past a layer. A metal complex's saddle is raised as its reactants are, and any other by the mean of its two sides. There are no hydrogen bonds between unlike species, so NH3 and H2O are hindered too much. In 5678 of our rev-vdW-DF2 calculations of a fragment or a saddle in a layer of another, made after this rule was chosen, the mean rise was 0.52 eV, and 0.80 eV by this rule, whose mean error was 0.50 eV (77% of the rises' mean size). 40% of those layers were of O, CO, Cl or F, and 75% on pure metals. A full layer can jam, since a step's products need their whole size in it, which can give a false lack of growth. Growth can be very sensitive to those sizes: making one residue 7% smaller cut one cycle's a hundredfold, and giving fragments that differ only in H their own sizes, in place of one, moved some onsets by over 200 K, in several functionals alike. The model also assumes that H crowds only H, that bare metal atoms crowd only each other, that a co-reactant's own O, N, halogen, Si, B, Al or Zn species crowd only each other (but for O beside a halide or oxide precursor), and that all the rest crowd each other. In DFT's layers those groups do crowd each other. The assumption stands in for a real layer's defects and for reactions on top of it, so the groups' amounts can add up to more than a real face holds. One further run has a single group."}, "checks_against_measurements": ["This model missed our pass mark against published processes (70% of each outcome right, and temperatures within 50 K, better than guessing their median and 75% in order). So did an earlier version, whose cases guided its changes. It ran at its own doses, on flat faces, and is fitted to no case, but wasn't built blind to any. Growth counted, self-limited or not, at any temperature that the paper tried, unless one foreign solid stayed favoured. The figures are rev-vdW-DF2's. Its new cases are too few for a pass. Of 6 processes that grew the metal, it grew it in 3, but all of those are just old cases with one more dose. In 6 that grew an oxide or a nitride, it grew no metal, but nothing else either. For 7 precursors, its temperatures of decomposition were a mean 219 K from the published ones (42% of the absolute temperature; +162 K with its sign), or 120 K (23%; +40 K) if their carbon can become graphite, against 85 K for guessing their median. Many of the published ones are only upper bounds, and one is disputed. On the old cases, which are no test of the changes, it grew the metal in 19 of the 24 that did (RPBE in 4, and rev-vdW-DF2 in 2 if every adsorbate crowds every other), and wrongly in 3 of the 11 that didn't. It was off by 78 K (16%; +58 K) in 18 lowest reported temperatures of growth, against 47 K for guessing, and by 267 K (50%; +255 K) in 8 of decomposition, or 126 K (24%; +37 K) with graphite, against 86 K. Temperatures outside 50 to 650 °C count as those ends, and without graphite 9 of the 15 precursors didn't decompose below 650 °C. Most of the processes that grew the metal burn the ligands of Ru, Rh or Ir, and none confirms the model's growth from a chloride, or of a silicide or an aluminide.", "Against the tabulated enthalpies of 26 whole reactions of 12 precursors (halides, carbonyls and RuO₄), for each molecule of precursor, the mean absolute error was 1.57 eV (47% of the mean size) in rev-vdW-DF2, 1.59 (47%) in r²SCAN+rVV10, 1.94 (57%) in optB88-vdW and 1.76 (52%) in RPBE. Every one was too far uphill in every method, so the methods' spread doesn't show this error. VASP repeated three of them in all but RPBE, and was a further 0.05 to 0.36 eV uphill (2% to 13% of the error). In rev-vdW-DF2, 93 differences between them of over 0.3 eV (5.1 on average) were 15% off, and 95% had the right sign. So rev-vdW-DF2 missed our pass mark (0.5 eV and 15%). For 3 that burn two precursors' ligands, the mean absolute error was 5.53 eV (8.9% of the mean size) in rev-vdW-DF2, 4.46 (7.1%) in r²SCAN+rVV10, 5.67 (9.1%) in optB88-vdW and 4.88 (7.8%) in RPBE. So rev-vdW-DF2 missed our pass mark (the same).", "Against 15 barriers of small molecules on Ru, Rh, Ir and NiAl, derived from measurements (three are those of functionals that match molecular beams, one of them RPBE), the mean absolute error was 0.41 eV (46% of the mean size) in rev-vdW-DF2, 0.50 (55%) in r²SCAN+rVV10, 0.35 (39%) in optB88-vdW and 0.16 (18%) in RPBE. On average rev-vdW-DF2 put the 7 from the gas 0.56 eV (77%) too low, the 5 splittings on the surface 0.29 eV (31%) too low and the 3 recombinations 0.28 eV (22%) too high. In rev-vdW-DF2, 29 differences between them of over 0.2 eV (0.87 on average) were 58% off, and 86% had the right sign. So rev-vdW-DF2 missed our pass mark (0.2 eV and 25%, with differences under 50% off and 85% right in sign). RPBE met it. Trends between faces are barely tested. No measured case had a halogen, a precursor or a large ligand, or was on Mo or a silicide.", "Against 9 binding energies of H, O and small molecules on Ru, Rh and Ir, derived from measurements, the mean absolute error was 0.33 eV (29% of the mean size) in rev-vdW-DF2, 0.49 (43%) in r²SCAN+rVV10, 0.33 (29%) in optB88-vdW and 0.29 (25%) in RPBE. In rev-vdW-DF2, all of them were too strong. RPBE's error is mostly that of NH₃ and two alkanes, which it binds too weakly or not at all. In rev-vdW-DF2, 7 differences between them of over 0.2 eV (0.61 on average) were 25% off, and 100% had the right sign. So rev-vdW-DF2 missed our pass mark (0.2 eV and 25%, with differences under 50% off and 85% right in sign). Trends between faces are barely tested. No measured case had a halogen, a precursor or a large ligand, or was on Mo or a compound."], "this_network": {"fragments": 77, "steps": {"with a saddle": 110, "with no saddle on their lowest proposed path": 6, "with an estimated top": 7, "dropped, since a fragment of theirs falls apart by itself": 1, "left out for want of a value": 1}, "layers": 10, "left_out": ["MoO(OH)Cl2* + H* → MoOCl2* + H2O*"]}, "how_steps_are_given": "Each functional's list is the reaction energy and the barrier (electronic, in eV), and log10 of the rate constant per second at 200, 300 and 400 °C. All are for the bare face, and count from reactants that lie apart, so crowding changes them. A rate is the constant times each reactant's coverage, and a landing's is for one site at its dose's pressure. The bonds and the prefactor are rev-vdW-DF2's, and the prefactor goes with the electronic barrier at 300 °C. The lists of fastest steps rank only scissions, chosen transfers and desorption, and not additions or most other reverse steps, which may be faster.", "cycle": {"simulation": "rev-vdW-DF2's at 575 °C", "outcome": "self-limited growth, with solid SiO2 favoured", "its last cycle's balance for each Mo atom, to two figures, without traces but with side reactions, which an endless supply of gas can make huge": "1.1 MoO2Cl2(g) + 21 SiH2I2(g) → MoSi2(s) + 0.047 MoOCl2(g) + 0.052 MoO2Cl(g) + SiCl2(g) + 16 SiI2(g) + 2 SiO(g) + 19 H2(g) + 0.27 I2(g) + 3.6 HI(g) + 6 I(g)", "route": "One closed route along that cycle's net flows, for one unit of MoSi2. Others run beside it, so its net reaction needn't be the balance.", "net": {"reaction": "MoO2Cl2(g) + 5 SiH2I2(g) → MoSi2(s) + SiCl2(g) + 2 SiO(g) + 5 H2(g) + 10 I(g)", "electronic energy, and free energy at 200, 300 and 400 °C with each gas at 1 bar, in eV": {"rev-vdW-DF2": [19.05, 12.77, 11.5, 10.24], "r²SCAN+rVV10": [20.02, 13.74, 12.47, 11.21], "optB88-vdW": [19.28, 13.0, 11.73, 10.46], "RPBE": [18.45, 12.17, 10.9, 9.64]}, "agreement": "The functionals agree on the sign at 300 °C, where they differ by up to 1.57 eV, or 13% of its mean size.", "by_other_methods": {"about": "Enthalpy at 298 K, partly from measurement. The gases and the solid's free atoms are in each method, in Gaussians, with rev-vdW-DF2's vibrations. The atoms condense by their elements' measured enthalpies of sublimation (CRC Handbook, 2000), and a compound forms from its elements in rev-vdW-DF2. It has no spin–orbit coupling, whose lowering of a heavy atom would put deposition further downhill. No rate or simulation uses it. Against the tabulated enthalpies of 12 reductions of gaseous halides and oxides by H₂, the mean absolute error was 0.46 eV (20% of the mean size) in ωB97M-V, 0.55 (23%) in ωB97M(2) and 0.35 (15%) in CCSD(T). So ωB97M-V missed our pass mark (0.5 eV and 15%). On the 26 reactions by which the slabs' methods were checked, the mean absolute error was 0.72 eV (21% of the mean size) in ωB97M-V, 0.85 (25%) in ωB97M(2) and 0.32 (9.4%) in CCSD(T). On the 3 that burn ligands, the mean absolute error was 1.68 eV (2.7% of the mean size) in ωB97M-V, 1.68 (2.7%) in ωB97M(2) and 0.32 (2.1%) in CCSD(T) (on the 1 that gave a value). No scored case had Rh or Ir.", "enthalpy_at_25_°C_eV": {"CCSD(T)": 17.4, "ωB97M-V": 16.28, "ωB97M(2)": 18.16}}}, "doses": [{"dose": "MoO2Cl2", "sum": "MoO2Cl2(g) + 3 Si* → MoSi2(s) + SiCl2(g) + 2 O*", "steps": [{"step": "MoO2Cl2(g) → MoO2Cl2*", "rev-vdW-DF2": [-2.96, 0.0, 3.8, 3.7, 3.7], "r²SCAN+rVV10": [-3.25, 0.0, 3.8, 3.7, 3.7], "optB88-vdW": [-3.02, 0.0, 3.8, 3.7, 3.7], "RPBE": [-1.4, 0.0, 3.8, 3.7, 3.7]}, {"step": "MoO2Cl2* → MoO2Cl* + Cl*", "rev-vdW-DF2": [-1.05, 0.19, 10.9, 11.2, 11.4], "r²SCAN+rVV10": [-1.29, 0.0, 13.0, 13.0, 13.0], "optB88-vdW": [-0.99, 0.22, 10.5, 10.9, 11.2], "RPBE": [-1.35, 0.19, 10.8, 11.1, 11.4], "bonds_at_the_saddle": "Mo–Cl 3.00 Å", "log10_prefactor": 12.8}, {"step": "MoO2Cl* → MoO2* + Cl*", "rev-vdW-DF2": [-0.28, 0.35, 8.7, 9.4, 9.8], "r²SCAN+rVV10": [-0.41, 0.42, 8.0, 8.8, 9.3], "optB88-vdW": [-0.27, 0.36, 8.6, 9.2, 9.7], "RPBE": [-0.44, 0.38, 8.4, 9.1, 9.6], "bonds_at_the_saddle": "Mo–Cl 2.77 Å", "log10_prefactor": 12.4}, {"step": "MoO2* → MoO* + O*", "rev-vdW-DF2": [0.28, 1.18, 0.2, 2.4, 3.9], "r²SCAN+rVV10": [0.42, 1.35, -1.7, 0.8, 2.6], "optB88-vdW": [0.26, 1.17, 0.2, 2.4, 3.9], "RPBE": [0.41, 1.38, -2.0, 0.6, 2.4], "bonds_at_the_saddle": "Mo–O 2.21 Å", "log10_prefactor": 12.7}, {"step": "MoO* → Mo(s) + O*, as at a kink, with no saddle by assumption", "reaction_energy_eV": {"rev-vdW-DF2": -0.27, "r²SCAN+rVV10": -0.16, "optB88-vdW": -0.31, "RPBE": 0.09}}, {"step": "1/2 Mo(s) + Si* → 1/2 MoSi2(s)", "times": "2", "reaction_energy_eV": {"rev-vdW-DF2": -0.72, "r²SCAN+rVV10": -0.85, "optB88-vdW": -0.66, "RPBE": -0.72}}, {"step": "Cl* + Si* → SiCl*", "rev-vdW-DF2": [0.59, 0.89, 3.0, 4.7, 5.8], "r²SCAN+rVV10": [0.56, 1.07, 1.0, 3.0, 4.4], "optB88-vdW": [0.61, 0.84, 3.6, 5.1, 6.2], "RPBE": [0.62, 0.97, 2.2, 4.0, 5.2], "bonds_at_the_saddle": "Si–Cl 2.22 Å", "log10_prefactor": 12.5}, {"step": "SiCl* + Cl* → SiCl2*", "rev-vdW-DF2": [0.26, 0.56, 6.3, 7.3, 8.1], "r²SCAN+rVV10": [0.31, 0.68, 5.0, 6.3, 7.1], "optB88-vdW": [0.18, 0.5, 6.9, 7.8, 8.5], "RPBE": [0.37, 0.69, 4.9, 6.2, 7.1], "bonds_at_the_saddle": "Cl–Si 2.32 Å", "log10_prefactor": 12.2}, {"step": "SiCl2* → SiCl2(g)", "rev-vdW-DF2": [2.14, 2.14, -4.7, -1.0, 1.7], "r²SCAN+rVV10": [2.51, 2.51, -8.7, -4.2, -1.1], "optB88-vdW": [2.11, 2.11, -4.4, -0.7, 1.8], "RPBE": [1.42, 1.42, 3.0, 5.4, 7.0], "log10_prefactor": 17.9}]}, {"dose": "SiH2I2", "sum": "5 SiH2I2(g) + 2 O* → 2 SiO(g) + 5 H2(g) + 10 I(g) + 3 Si*", "steps": [{"step": "SiH2I2(g) → SiH2I2*", "times": "5", "rev-vdW-DF2": [-0.64, 0.0, 4.7, 4.6, 4.6], "r²SCAN+rVV10": [-0.65, 0.0, 4.7, 4.6, 4.6], "optB88-vdW": [-0.71, 0.0, 4.7, 4.6, 4.6], "RPBE": [0.17, 0.17, -1.6, -1.0, -0.6]}, {"step": "SiH2I2* → SiHI2* + H*", "times": "5", "rev-vdW-DF2": [-1.22, 0.23, 10.7, 11.0, 11.2], "r²SCAN+rVV10": [-1.36, 0.29, 10.0, 10.4, 10.7], "optB88-vdW": [-1.23, 0.26, 10.3, 10.7, 11.0], "RPBE": [-1.18, 0.32, 9.7, 10.2, 10.5], "bonds_at_the_saddle": "Si–H 1.58 Å", "log10_prefactor": 13.0}, {"step": "SiHI2* → SiHI* + I*", "times": "5", "rev-vdW-DF2": [-0.49, 0.01, 12.3, 12.3, 12.3], "r²SCAN+rVV10": [-0.57, 0.09, 11.4, 11.5, 11.7], "optB88-vdW": [-0.42, 0.15, 10.8, 11.0, 11.2], "RPBE": [-0.45, 0.17, 10.5, 10.8, 11.0], "bonds_at_the_saddle": "Si–I 2.75 Å", "log10_prefactor": 12.3}, {"step": "SiHI* → SiH* + I*", "times": "5", "rev-vdW-DF2": [-0.33, 0.13, 11.6, 11.8, 12.0], "r²SCAN+rVV10": [-0.4, 0.18, 11.0, 11.3, 11.6], "optB88-vdW": [-0.25, 0.2, 10.8, 11.2, 11.4], "RPBE": [-0.38, 0.17, 11.2, 11.5, 11.7], "bonds_at_the_saddle": "Si–I 2.96 Å", "log10_prefactor": 12.9}, {"step": "SiH* → Si* + H*", "times": "5", "rev-vdW-DF2": [-0.4, 0.44, 8.8, 9.6, 10.1], "r²SCAN+rVV10": [-0.34, 0.53, 7.9, 8.8, 9.5], "optB88-vdW": [-0.42, 0.46, 8.6, 9.4, 10.0], "RPBE": [-0.44, 0.44, 8.8, 9.6, 10.1], "bonds_at_the_saddle": "Si–H 1.57 Å", "log10_prefactor": 13.4}, {"step": "Si* + O* → SiO*", "times": "2", "rev-vdW-DF2": [-0.06, 0.78, 4.6, 6.1, 7.1], "r²SCAN+rVV10": [-0.08, 0.9, 3.3, 4.9, 6.1], "optB88-vdW": [-0.05, 0.71, 5.3, 6.6, 7.6], "RPBE": [-0.17, 0.78, 4.5, 6.0, 7.0], "bonds_at_the_saddle": "O–Si 2.95 Å", "log10_prefactor": 12.9}, {"step": "SiO* → SiO(g)", "times": "2", "rev-vdW-DF2": [2.44, 2.44, -9.0, -4.6, -1.5], "r²SCAN+rVV10": [2.8, 2.8, -12.8, -7.7, -4.2], "optB88-vdW": [2.32, 2.32, -7.7, -3.5, -0.6], "RPBE": [1.97, 1.97, -4.0, -0.4, 2.0], "log10_prefactor": 16.9}, {"step": "2 H* → H2*", "times": "5", "rev-vdW-DF2": [0.98, 1.68, -3.9, -0.9, 1.2], "r²SCAN+rVV10": [1.19, 1.86, -5.8, -2.5, -0.1], "optB88-vdW": [1.0, 1.76, -4.7, -1.6, 0.6], "RPBE": [0.97, 1.75, -4.6, -1.5, 0.7], "bonds_at_the_saddle": "H–H 0.95 Å", "log10_prefactor": 13.8}, {"step": "H2* → H2(g)", "times": "5", "rev-vdW-DF2": [0.06, 0.06, 11.5, 11.4, 11.4], "r²SCAN+rVV10": [0.06, 0.06, 11.5, 11.5, 11.4], "optB88-vdW": [0.08, 0.08, 11.3, 11.3, 11.2], "RPBE": [-0.02, 0.0, 12.3, 12.1, 12.0], "log10_prefactor": 12.0}, {"step": "I* → I(g)", "times": "10", "rev-vdW-DF2": [2.72, 2.72, -14.5, -9.6, -6.1], "r²SCAN+rVV10": [2.79, 2.79, -15.4, -10.2, -6.7], "optB88-vdW": [2.73, 2.73, -14.7, -9.7, -6.2], "RPBE": [2.32, 2.32, -10.3, -6.1, -3.2], "log10_prefactor": 14.3}]}]}, "competing_reactions": {"fastest_steps_of_each_reactant_and_ligand": {"MoO2Cl2*": [{"step": "MoO2Cl2* → MoO2Cl* + Cl*", "values": "as above"}, {"step": "MoO2Cl2* → MoOCl2* + O*", "rev-vdW-DF2": [-0.43, 0.39, 8.9, 9.6, 10.1], "r²SCAN+rVV10": [-0.68, 0.17, 11.2, 11.5, 11.7], "optB88-vdW": [-0.37, 0.47, 8.1, 8.9, 9.5], "RPBE": [-0.33, 0.52, 7.5, 8.4, 9.1], "bonds_at_the_saddle": "Mo–O 2.59 Å", "log10_prefactor": 13.0}, {"step": "MoO2Cl2* + Si* → MoO2Cl* + SiCl*", "rev-vdW-DF2": [-0.47, 0.66, 5.9, 7.1, 8.0], "r²SCAN+rVV10": [-0.73, 0.57, 6.9, 7.9, 8.7], "optB88-vdW": [-0.38, 0.65, 6.0, 7.2, 8.1], "RPBE": [-0.73, 0.55, 7.2, 8.2, 8.9], "bonds_at_the_saddle": "Mo–Cl 2.43 Å, Cl–Si 2.97 Å", "log10_prefactor": 13.0}, {"step": "MoO2Cl2* → MoO2Cl2(g)", "rev-vdW-DF2": [2.96, 2.96, -12.6, -7.3, -3.5], "r²SCAN+rVV10": [3.25, 3.25, -15.6, -9.8, -5.7], "optB88-vdW": [3.02, 3.02, -13.2, -7.8, -4.0], "RPBE": [1.4, 1.4, 4.1, 6.5, 8.2], "log10_prefactor": 18.8}], "SiH2I2*": [{"step": "SiH2I2* → SiH2I2(g)", "rev-vdW-DF2": [0.64, 0.64, 10.6, 11.6, 12.3], "r²SCAN+rVV10": [0.65, 0.65, 10.5, 11.5, 12.2], "optB88-vdW": [0.71, 0.71, 9.9, 11.0, 11.7], "RPBE": [-0.17, 0.0, 13.0, 13.1, 13.1], "log10_prefactor": 17.2}, {"step": "SiH2I2* → SiHI2* + H*", "values": "as above"}, {"step": "SiH2I2* → SiH2I* + I*", "rev-vdW-DF2": [-1.33, 0.18, 10.6, 10.9, 11.1], "r²SCAN+rVV10": [-1.47, 0.22, 10.2, 10.5, 10.8], "optB88-vdW": [-1.35, 0.23, 10.1, 10.5, 10.7], "RPBE": [-1.36, 0.19, 10.5, 10.8, 11.0], "bonds_at_the_saddle": "Si–I 2.63 Å", "log10_prefactor": 12.5}]}, "the_precursor_alone": {"about": "One dose and purge of the precursor on the clean face at 400 °C, in rev-vdW-DF2's simulation.", "gases_given_off_less_taken_up_per_nm2": {"MoO2Cl2(g)": -8.1, "SiCl2(g)": 5.5, "MoOCl3(g)": 1.6, "MoCl4(g)": 0.04, "MoOCl2(g)": 0.011}, "left_on_each_nm2": {"O*": 14, "SiO*": 0.07}, "one_of_its_routes": "1/15 MoSi2(s) + MoO2Cl2(g) → 2/15 Mo3Si(s) + 2/3 MoOCl3(g) + 4/3 O*", "steps": [{"step": "MoO2Cl2(g) → MoO2Cl2*", "values": "as above"}, {"step": "MoO2Cl2* → MoO2Cl* + Cl*", "values": "as above"}, {"step": "MoO2Cl* → MoOCl* + O*", "rev-vdW-DF2": [-0.12, 0.87, 3.4, 5.0, 6.1], "r²SCAN+rVV10": [-0.14, 1.06, 1.4, 3.4, 4.7], "optB88-vdW": [-0.15, 0.85, 3.6, 5.2, 6.3], "RPBE": [-0.04, 0.99, 2.1, 4.0, 5.2], "bonds_at_the_saddle": "Mo–O 2.22 Å", "log10_prefactor": 12.7}, {"step": "MoOCl* → MoO* + Cl*", "times": "1/3", "rev-vdW-DF2": [0.13, 0.74, 4.8, 6.1, 7.1], "r²SCAN+rVV10": [0.14, 0.86, 3.5, 5.1, 6.2], "optB88-vdW": [0.14, 0.75, 4.7, 6.1, 7.1], "RPBE": [0.02, 0.74, 4.8, 6.1, 7.1], "bonds_at_the_saddle": "Mo–Cl 3.03 Å", "log10_prefactor": 12.7}, {"step": "MoOCl* + Cl* → MoOCl2*", "times": "2/3", "rev-vdW-DF2": [0.75, 0.89, 2.9, 4.5, 5.7], "r²SCAN+rVV10": [0.74, 0.88, 3.0, 4.6, 5.8], "optB88-vdW": [0.78, 0.88, 3.0, 4.6, 5.8], "RPBE": [1.07, 1.1, 0.6, 2.7, 4.1], "bonds_at_the_saddle": "Mo–Cl 3.20 Å", "log10_prefactor": 12.4}, {"step": "MoOCl2* + Cl* → MoOCl3*", "times": "2/3", "rev-vdW-DF2": [0.94, 0.98, 1.9, 3.7, 5.0], "r²SCAN+rVV10": [1.12, 1.14, 0.1, 2.2, 3.7], "optB88-vdW": [0.94, 0.95, 2.1, 3.9, 5.2], "RPBE": [1.19, 1.19, -0.3, 1.9, 3.5], "bonds_at_the_saddle": "Mo–Cl 3.07 Å", "log10_prefactor": 12.3}, {"step": "MoOCl3* → MoOCl3(g)", "times": "2/3", "rev-vdW-DF2": [3.14, 3.14, -13.4, -7.7, -3.8], "r²SCAN+rVV10": [3.37, 3.37, -15.8, -9.7, -5.5], "optB88-vdW": [3.08, 3.08, -12.7, -7.2, -3.3], "RPBE": [1.42, 1.42, 4.9, 7.4, 9.1], "log10_prefactor": 19.9}, {"step": "MoO* → Mo(s) + O*, as at a kink, with no saddle by assumption", "times": "1/3", "values": "as above"}, {"step": "3/4 Mo5Si3(s) → 5/4 Mo3Si(s) + Si*", "times": "0.1067", "reaction_energy_eV": {"rev-vdW-DF2": 0.75, "r²SCAN+rVV10": 0.87, "optB88-vdW": 0.73, "RPBE": 0.77}}, {"step": "1/2 Mo(s) + Si* → 1/2 MoSi2(s)", "times": "2/3", "values": "as above"}, {"step": "5/7 MoSi2(s) → 1/7 Mo5Si3(s) + Si*", "times": "0.56", "reaction_energy_eV": {"rev-vdW-DF2": 0.59, "r²SCAN+rVV10": 0.69, "optB88-vdW": 0.53, "RPBE": 0.58}}]}, "by_thermodynamics": {"about": "Each reactant's most favourable overall reaction by itself or with the film, whatever its rate, among the calculated solids and this network's gases, by rev-vdW-DF2's free energy at 300 °C.", "MoO2Cl2": {"reaction": "3/2 MoSi2(s) + MoO2Cl2(g) → 1/2 Mo5Si3(s) + SiO2(s) + 1/2 SiCl4(g)", "electronic energy, and free energy at 200, 300 and 400 °C with each gas at 1 bar, in eV": {"rev-vdW-DF2": [-4.23, -3.56, -3.43, -3.3], "r²SCAN+rVV10": [-4.87, -4.19, -4.06, -3.94], "optB88-vdW": [-4.54, -3.86, -3.73, -3.61], "RPBE": [-3.18, -2.5, -2.37, -2.25]}, "agreement": "The functionals agree on the sign at 300 °C, where they differ by up to 1.69 eV, or 50% of its mean size."}, "SiH2I2": {"reaction": "SiH2I2(g) → 1/2 Si(s) + 1/2 SiI4(g) + H2(g)", "electronic energy, and free energy at 200, 300 and 400 °C with each gas at 1 bar, in eV": {"rev-vdW-DF2": [-0.11, -0.29, -0.32, -0.35], "r²SCAN+rVV10": [-0.06, -0.24, -0.27, -0.3], "optB88-vdW": [-0.1, -0.27, -0.3, -0.34], "RPBE": [0.06, -0.11, -0.14, -0.17]}, "agreement": "The functionals agree on the sign at 300 °C, where they differ by up to 0.18 eV, or 70% of its mean size."}}, "decomposition_in_the_gas": {"method": "Single points in Gaussian bases in our DFT code, on PBE0-D3(BJ) structures, for the single steps that a search with the learned potential OrbMol-v2 found likeliest. Saddles have transition-state theory's rates, and bonds that break without one a ceiling, from rejoining at every collision. The rates are for 10 Pa of the vapour in 100 Pa of N2, and are forward ones alone, so less is lost where the products rejoin. Surfaces, chains and routes of several steps aren't counted, and can be far faster. Against 5 measured rates of silanes' and aluminium alkyls' eliminations at high pressure, the rates were off by a mean factor of 18.1 in ωB97M-V, 19.8 in PBE0-D3(BJ) and 86.0 in r²SCAN-D4. As free-energy barriers, in ωB97M-V, 8 differences between them of over 0.2 eV (0.68 on average) were 29% off, and 100% had the right sign. So ωB97M-V missed our pass mark (tenfold, with differences under 50% off and 85% right in sign). No transition metal's rate was checked, nor the slowing at low pressure. These rates aren't in the simulation.", "MoO2Cl2": {"fastest_at_400_°C": "MoO2Cl2 → MoO2Cl + Cl", "log10 of a ceiling on the calculated channels' forward rate per second at 200, 300 and 400 °C": {"ωB97M-V": [-27.8, -20.4, -15.4], "PBE0-D3(BJ)": [-28.8, -21.3, -16.1], "r²SCAN-D4": [-30.6, -22.7, -17.2], "ωB97M(2)": [-29.0, -21.4, -16.2], "CCSD(T)": [-27.8, -20.5, -15.4]}}, "SiH2I2": {"fastest_at_400_°C": "SiH2I2 → SiHI + HI", "log10 of the calculated channels' forward rate per second at 200, 300 and 400 °C": {"ωB97M-V": [-13.2, -8.7, -5.7], "PBE0-D3(BJ)": [-14.2, -9.5, -6.2], "r²SCAN-D4": [-14.1, -9.3, -6.1], "ωB97M(2)": [-13.8, -9.3, -6.1], "CCSD(T)": [-13.5, -9.0, -5.8]}}}}, "simulated_growth": {"about": "Simulated every 25 °C. Growth is the metal's atoms a nm² in the last cycle, and counts from 0.15. It's unlimited, as in chemical vapour deposition, if it's over 30 or if a dose of the precursor by itself still deposits over a quarter as much after 200 to 1,900 s of it, on the shared steps, which lack any traps or routes that this cycle's add. That deposit may then still be changing, by tenfold or more. What one reactant deposits otherwise is named at about that share, and etching is a net loss of the metal. Such rates assume an endless supply of gas. Self-limited growth needn't be saturated, since the cycle may clear the residues that stop a reactant by itself. A window is where growth is self-limited, the metal's share of the deposit is within 9 at.% of the film's, the precursor doesn't go on depositing with its residues, and no foreign solid is named. One is named only if it's favoured at the end of every dose (in unlimited growth, of the precursor's), among the elements and the incomplete set of compounds, nearly all binary, that were calculated. The face also has to hold over one atom a nm² of each of its foreign elements, even if only in whole ligands, so a solid may be favoured within a window too. Of several, the one that gains most for each of its atoms is named, though another may be more stable. All four functionals put every checked deposition from a halide, a carbonyl or RuO4 too far uphill, by about half of its enthalpy's mean size, so a lack of growth, or etching, may be false even where they agree.", "doubt": "SiO leaves as fast as its vapour pressure in the model allows at 550 to 650 °C in rev-vdW-DF2; 550 to 650 °C in optB88-vdW. That rate is an upper bound, and the pressure can be several powers of ten off, so any etching, onset or end of growth there is unsure. Near or below the simulated amounts of O*, DFT's layers rebuild the face or react, so their saturation is unsure, and a real face may go on reacting.", "rev-vdW-DF2": {"outcomes": {"50 to 550 °C": "no growth of MoSi2, with solid SiO2 favoured", "575 to 625 °C": "self-limited growth, with solid SiO2 favoured", "650 °C": "self-limited growth, with solid SiO2 favoured; a dose converts or removes nearly all of the main solid within reach, so the amounts may depend on that assumed depth"}, "°C": [100, 150, 200, 250, 300, 350, 400], "Mo in a cycle": [0, 0, 0, 0, 0, 0, 0], "Si in a cycle": [0, 0, 0, 0, 0.025, 0, 0], "Mo from the precursor alone": [0.011, 0, 0, 0, 0, 0, 0], "still_changing_in_the_last_cycle": "200 and 325 °C", "earlier_cycles_that_did_grow_where_the_last_doesn't,_if_ten_or_more": {"350 °C": 13, "375 °C": 10}, "at_400_°C_where_the_cycles_give_no_growth": {"left_on_each_nm2": {"O*": 15, "SiO*": 5.7, "Si*": 0.1}, "most_limiting_step": "The face is still slowly filling with O, of which the doses remove less than they bring."}}, "r²SCAN+rVV10": {"outcomes": {"50 to 650 °C": "no growth of MoSi2, with solid SiO2 favoured"}, "°C": [100, 150, 200, 250, 300, 350, 400], "Mo in a cycle": [0, 0, 0, 0, 0.0073, 0.021, 0], "Si in a cycle": [0, 0, 0, 0, 0.015, 0.042, 0], "Mo from the precursor alone": [0.0056, 0.014, 0, 0, 0, 0, 0], "still_changing_in_the_last_cycle": "125 and 325 to 375 °C", "earlier_cycles_that_did_grow_where_the_last_doesn't,_if_ten_or_more": {"375 °C": 10}, "at_400_°C_where_the_cycles_give_no_growth": {"left_on_each_nm2": {"O*": 15, "SiO*": 5.7, "Si*": 0.069}}}, "optB88-vdW": {"outcomes": {"50 to 550 °C": "no growth of MoSi2, with solid SiO2 favoured", "575 to 625 °C": "self-limited growth, with solid SiO2 favoured", "650 °C": "self-limited growth, with solid SiO2 favoured; a dose converts or removes nearly all of the main solid within reach, so the amounts may depend on that assumed depth"}, "°C": [100, 150, 200, 250, 300, 350, 400], "Mo in a cycle": [0, 0, 0, 0, 0, 0, 0], "Si in a cycle": [0, 0, 0, 0, 0.051, 0, 0], "Mo from the precursor alone": [0.017, 0, 0, 0, 0, 0, 0], "still_changing_in_the_last_cycle": "325 to 350 °C", "earlier_cycles_that_did_grow_where_the_last_doesn't,_if_ten_or_more": {"350 °C": 13, "375 °C": 11}, "at_400_°C_where_the_cycles_give_no_growth": {"left_on_each_nm2": {"O*": 15, "SiO*": 5.7, "Si*": 0.16, "H*": 0.089}, "most_limiting_step": "The face is still slowly filling with O, of which the doses remove less than they bring."}}, "RPBE": {"outcomes": {"50 to 575 °C": "no growth of MoSi2, with solid SiO2 favoured", "600 °C": "etching, with solid SiO2 favoured", "625 to 650 °C": "etching"}, "°C": [100, 150, 200, 250, 300, 350, 400], "Mo in a cycle": [0.016, 0, 0, -0.0084, 0, 0.0075, 0.0052], "Si in a cycle": [-0.0089, 0, 0, 0, 0, 0.0059, -0.021], "Mo from the precursor alone": [0.013, 0, 0, 0, 0, 0, 0], "still_changing_in_the_last_cycle": "100, 275 to 300 and 425 °C", "earlier_cycles_that_did_grow_where_the_last_doesn't,_if_ten_or_more": {"125 °C": 12}, "at_400_°C_where_the_cycles_give_no_growth": {"left_on_each_nm2": {"O*": 13, "MoI*": 2.8, "I*": 0.3, "MoI2*": 0.076}, "most_limiting_step": "I* → I(g), in the dose and purge of SiH2I2. Its barrier on the bare face is 2.32 eV. Made ten times faster both ways, it raises the growth a few cycles later from 0.0046 to 0.039, the most of 23 tried that pile up no residue. Over the last 20 of 200 more cycles the mean growth is 0.043 with that haste, and -0.0056 without."}}, "rev-vdW-DF2, if every adsorbate crowds every other": {"50 to 650 °C": "no growth of MoSi2, with solid SiO2 favoured"}, "rev-vdW-DF2, if a metal atom can join or leave the film with one halogen, as at a kink": {"50 to 550 °C": "no growth of MoSi2, with solid SiO2 favoured", "575 to 625 °C": "self-limited growth, with solid SiO2 favoured", "650 °C": "self-limited growth, with solid SiO2 favoured; a dose converts or removes nearly all of the main solid within reach, so the amounts may depend on that assumed depth"}}, "one_simulated_cycle": {"about": "Cycle 40 of rev-vdW-DF2's simulation at 575 °C, on each nm². Only the largest amounts are given.", "doses": [{"dose": "MoO2Cl2", "gases_given_off_less_taken_up": {"MoO2Cl2(g)": -0.26, "SiCl2(g)": 0.24, "SiO(g)": 0.15, "MoO2Cl(g)": 0.012, "MoOCl2(g)": 0.011}, "left_after_its_purge": {"O*": 15, "SiO*": 5.3}, "change_in_solids": {"MoSi2(s)": 0.11, "Mo5Si3(s)": 0.024}}, {"dose": "SiH2I2", "gases_given_off_less_taken_up": {"SiH2I2(g)": -4.8, "H2(g)": 4.4, "SiI2(g)": 3.6, "I(g)": 1.4, "HI(g)": 0.84, "SiO(g)": 0.32, "I2(g)": 0.064}, "left_after_its_purge": {"O*": 14, "SiO*": 5.4, "Si*": 0.58}, "change_in_solids": {"MoSi2(s)": 0.12, "Mo5Si3(s)": -0.024}}]}, "simulated_window_up_to_400_°C": {"rev-vdW-DF2": "none", "r²SCAN+rVV10": "none", "optB88-vdW": "none", "RPBE": "none", "agreement": "No functional has one.", "rev-vdW-DF2, if every adsorbate crowds every other": "none", "rev-vdW-DF2, if the steps whose tops weren't found have no barrier": "none", "rev-vdW-DF2, if a metal atom can join or leave the film with one halogen, as at a kink": "none"}}